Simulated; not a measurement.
{"formula": "Sm2InGe2", "space_group": "P4/mbm", "property": "Bader charges", "method": {"name": "r²SCAN, with Bader's analysis of the density", "program": "our DFT code", "known_error": "In our tests on ten compounds of lanthanides with 4f in the core, our DFT code's charge on the lanthanide was 0.03 to 0.08 e higher than VASP's, and no other element's differed by more."}, "notes": ["A Bader charge is not an oxidation state: in a salt it's usually smaller, and in an alloy it also counts how the atoms share the space.", "Our own script averages the atoms' charges, and gives any maximum of the density on a bond between two like atoms of a non-metal or metalloid to those atoms.", "Electrons between the atoms, as in an electride, count as an atom's unless the density has a maximum there.", "The remaining notes are on the crystal's structure and ground state.", "Sm is calculated as trivalent, with its 4f electrons held in the core, so their moment and levels are left out. Its PAW file is pslibrary's, regenerated with an added f projector that was set by agreement with VASP."], "values": {"mean_charges_e": {"Sm": 1.41, "In": -0.36, "Ge": -1.23}, "mean_basin_volumes_Å3": {"Sm": 20.2, "In": 27.9, "Ge": 25.5}}, "structure": {"cell": {"a": 7.458, "c": 4.288}, "sites": [["Sm", "4g", 0.1795, 0.6795, 0], ["In", "2b", 0, 0, 0.5], ["Ge", "4h", 0.3811, 0.8811, 0.5]], "relaxed_in": "r²SCAN", "starting_structure": "a measured one from the Crystallography Open Database"}, "ground_state": {"method": "r²SCAN", "program": "our DFT code", "energy_above_hull_meV_per_atom": 0, "magnetic_order_without_4f_moments": "none"}, "run_times": {"this_property": ["Our DFT code, r²SCAN single point with Bader charges (10 atoms, 384 k-points): 33 s on 4 vCPUs (AMD EPYC)."]}}